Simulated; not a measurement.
{"material": "amorphous SiO₂/largely crystalline HfO₂ with an oxide layer of 50% In and 50% U", "family": "dipole layers between amorphous silica and largely crystalline hafnia", "design": {"dopant": "U", "codopant": "In", "share": 50}, "added_cations_1e14_per_cm2": {"In": 3.63, "U": 3.63}, "method": "Learned potentials made this structure. NEP89 quenched the two films, and PET-MAD relaxed them, and then, with every mass set to 25 u, melted the middle of the stack at 5000 K, held it at 3200 K for 4.5 ps, cooled it to 1400 K in 9 ps and then to 100 K, and relaxed it. r²SCAN at 500 eV (PAW, Γ point, dipole correction) then relaxed it for up to 12 steps, towards 0.12 eV/Å. Atoms tagged 0 stayed where the potentials put them, and those tagged 2 moved as one body. The undoped stacks' and crystalline oxides' values were calculated beforehand in the DFT code, with the same PAW files. A threshold shift is the vacuum step of a blank, which is the same stack with a layer of HfO₂, less this stack's.", "check_against_measurements": "This method missed its check: for six elements, differences between mean shifts were 0.32 V off, where 0.25 was allowed and predicting no change gives 0.44. That supports a large change's direction, and not its size. The other quantities are unchecked. No measured shift was compared for In. No measured shift was compared for U.", "limits": "There is no silicon channel, gate metal or fixed charge, and the layer was put at the interface by hand. The potentials have no explicit long-range electrostatics. PET-MAD's energies favour large dipoles more than r²SCAN's do, so it probably exaggerates differences between layers. The slab's free faces can set its gap. The melt's height is fixed by an assumed volume for each oxide, which the added thickness mostly repeats.", "note": "This is one small glass. Its step scatters from glass to glass by 0.6 to 1.2 V, depending on the layer, so only the mean of many is a prediction. A state's shares are as the DFT code divides it among the atoms, and another division would give other shares.", "zero_of_the_shifts": "The blank only adds HfO₂ to HfO₂, which should shift nothing, yet its vacuum step lies 0.26 ± 0.05 V from that of the stack with no layer, for an unknown cause. So the zero of these shifts is unsure by about that much, and those from the blank were mostly more negative than the measured ones. This layer's mean shift is negative from the blank and positive from the stack with no layer, so the calculation doesn't show which way it moves a threshold.", "threshold_shift_of_all_cells_V": {"mean": -0.14, "standard_error": 0.062, "cells": 125, "mean_from_the_stack_with_no_layer": 0.115}, "r2SCAN": {"vacuum_step_hafnia_less_silica_eV": -1.658, "slab_gap_eV": 1.423, "highest_filled_state_shares": {"O": 0.95, "Si": 0.0, "Hf": 0.05, "In": 0.0, "U": 0.0}, "lowest_empty_state_shares": {"O": 0.12, "Si": 0.0, "Hf": 0.01, "In": 0.0, "U": 0.87}, "threshold_shift_V": -0.133, "largest_force_left_eV_per_angstrom": 0.119, "dopants": {"In": {"effective_coordination_number": 4.58, "oxygen_bond_angstrom": 2.104, "share_of_its_oxygens_on_Si": 0.31, "share_of_its_oxygens_on_Hf": 0.56}, "U": {"effective_coordination_number": 5.26, "oxygen_bond_angstrom": 2.078, "share_of_its_oxygens_on_Si": 0.04, "share_of_its_oxygens_on_Hf": 0.87}}, "Si_O_Si_bridges": 44, "oxygens_on_one_Si": 8, "O_O_bonds": 0}, "structure_from_the_learned_potentials": {"cell_angstrom": [10.5, 10.5, 30.0], "elements": "O O Si O Si O Si O O O O Si O Si O O Si O O O O O O Si O O O O Si O O O Si Si Si O O Si O O Si O Si O O Si Si O O Si O Si Si O Si Si O O O O O O O O O O O Si O O Si Si Hf O O Hf O Hf Hf O O O O O O Hf O Hf O O O O O Hf Hf O Hf Hf O O Hf Hf O O Hf Hf Hf O O Hf O Hf O O O O O O Hf Hf O O O Hf O Hf O O O O O O O O O O O O Hf O O O Hf Hf In O O O O O O In O U O O U O O O O O O O In U U O In O", "tags": "11100011000100101010111111001111011110100100110001010000101110011011010122222211221222221121222212211121121121211122221212121121112111112112112111111111111111111111111111", "positions_angstrom": [[6.782, 2.752, 10.558], [3.332, 6.123, 9.785], [0.354, 5.221, 11.927], [10.055, 2.446, 9.12], [4.059, 4.326, 6.17], [10.076, 6.903, 7.962], [2.463, 6.953, 10.846], [5.155, 7.497, 18.894], [9.13, 8.247, 6.083], [6.52, 6.773, 7.925], [8.006, 0.011, 6.015], [5.061, 7.973, 11.69], [5.602, 4.932, 6.104], [1.937, 6.441, 5.862], [1.35, 7.638, 9.886], [5.473, 0.71, 6.753], [7.034, 5.928, 12.182], [7.048, 4.171, 8.157], [8.012, 7.225, 12.292], [9.766, 10.467, 7.868], [8.69, 0.289, 10.21], [5.696, 8.135, 10.191], [4.346, 1.708, 10.486], [3.034, 1.903, 9.566], [5.089, 4.401, 9.766], [9.945, 6.195, 10.984], [3.003, 5.303, 5.324], [2.064, 6.485, 7.488], [9.323, 10.44, 11.657], [7.289, 4.894, 13.42], [2.665, 3.49, 9.677], [5.518, 6.511, 12.27], [3.913, 1.186, 6.597], [9.08, 7.562, 11.083], [6.66, 4.136, 9.749], [5.46, 9.06, 12.835], [10.353, 5.156, 13.426], [9.46, 9.825, 6.378], [7.318, 5.267, 10.713], [7.665, 1.368, 8.21], [1.809, 9.397, 6.12], [8.226, 7.802, 9.723], [6.841, 5.403, 7.102], [6.835, 9.361, 8.129], [9.923, 8.9, 11.466], [0.379, 2.261, 10.626], [6.793, 7.977, 8.984], [0.389, 10.054, 5.594], [3.007, 0.001, 5.887], [5.529, 0.083, 13.389], [3.948, 2.685, 5.878], [3.631, 4.678, 9.222], [1.074, 7.456, 8.323], [0.328, 6.162, 5.557], [9.141, 1.09, 8.884], [9.542, 6.713, 6.435], [9.977, 0.914, 18.945], [3.537, 4.511, 7.651], [2.207, 1.749, 15.433], [5.071, 3.353, 12.653], [0.454, 3.74, 11.25], [3.166, 1.264, 8.042], [1.465, 8.93, 7.682], [10.27, 1.282, 11.803], [3.443, 8.015, 11.556], [2.218, 7.992, 5.358], [8.324, 10.311, 12.877], [5.51, 2.292, 11.51], [8.254, 5.712, 6.322], [1.683, 1.346, 10.244], [6.946, 0.243, 7.259], [3.168, 0.478, 15.062], [9.81, 8.805, 24.238], [2.807, 2.308, 22.67], [8.056, 4.712, 24.665], [8.059, 0.898, 23.15], [9.805, 2.31, 22.667], [4.558, 0.898, 23.153], [3.229, 2.313, 17.367], [8.112, 1.485, 20.984], [2.807, 7.556, 22.653], [1.058, 9.95, 24.67], [8.095, 6.392, 20.95], [8.062, 9.954, 24.671], [9.809, 5.028, 22.85], [6.309, 8.806, 24.242], [6.307, 10.282, 22.861], [1.06, 6.143, 23.133], [3.088, 3.565, 19.089], [6.278, 4.041, 20.236], [4.555, 9.953, 24.676], [7.204, 3.085, 15.824], [9.814, 7.556, 22.65], [2.809, 3.561, 24.251], [6.308, 3.564, 24.246], [8.056, 2.268, 24.622], [2.754, 2.255, 20.576], [9.807, 3.562, 24.249], [9.81, 10.282, 22.855], [2.735, 0.895, 19.026], [1.091, 10.102, 19.273], [2.262, 8.511, 16.537], [4.56, 2.266, 24.626], [4.045, 9.199, 20.677], [6.295, 2.104, 20.268], [1.059, 0.897, 23.149], [6.256, 6.018, 20.145], [0.999, 6.178, 20.957], [1.058, 7.507, 24.609], [9.826, 7.534, 20.48], [1.059, 4.706, 24.667], [9.442, 7.242, 17.054], [8.642, 9.24, 20.533], [4.419, 6.209, 21.026], [6.308, 5.029, 22.845], [8.061, 7.514, 24.604], [6.304, 2.308, 22.666], [2.81, 5.026, 22.853], [2.99, 7.594, 20.432], [8.059, 6.146, 23.131], [2.424, 9.576, 14.898], [4.56, 4.71, 24.667], [9.602, 3.771, 19.204], [2.808, 8.804, 24.241], [7.366, 2.097, 18.386], [4.533, 10.066, 18.97], [1.054, 2.263, 24.623], [8.192, 0.253, 16.862], [6.663, 5.574, 18.2], [10.083, 8.831, 18.458], [6.31, 7.559, 22.652], [1.065, 1.001, 20.967], [1.08, 3.516, 20.742], [4.52, 1.424, 21.024], [5.004, 1.64, 18.424], [6.384, 10.426, 19.836], [4.562, 7.513, 24.604], [6.353, 0.223, 14.814], [6.192, 1.394, 16.679], [2.808, 10.281, 22.857], [1.105, 8.656, 20.636], [1.192, 2.914, 17.511], [4.559, 6.145, 23.132], [9.884, 2.249, 20.499], [8.926, 4.502, 14.64], [1.232, 10.378, 17.156], [0.725, 7.376, 16.25], [10.058, 6.29, 18.831], [4.663, 2.983, 16.145], [8.038, 7.922, 15.723], [4.028, 0.469, 16.49], [8.244, 9.703, 14.766], [2.394, 6.163, 18.765], [1.07, 4.845, 19.136], [5.966, 9.635, 17.487], [10.149, 0.012, 15.089], [8.109, 9.979, 18.794], [6.113, 0.983, 12.22], [9.036, 5.32, 16.532], [5.886, 5.895, 15.67], [4.065, 7.681, 16.34], [1.818, 5.945, 11.914], [9.848, 2.78, 15.344], [7.794, 7.901, 18.291], [5.653, 4.003, 14.552], [0.155, 1.383, 16.332], [5.952, 7.337, 16.992], [2.721, 8.849, 18.535], [7.922, 4.007, 17.749], [4.073, 0.718, 13.762]]}, "structure_after_r2SCAN": {"cell_angstrom": [10.5, 10.5, 30.0], "elements": "O O Si O Si O Si O O O O Si O Si O O Si O O O O O O Si O O O O Si O O O Si Si Si O O Si O O Si O Si O O Si Si O O Si O Si Si O Si Si O O O O O O O O O O O Si O O Si Si Hf O O Hf O Hf Hf O O O O O O Hf O Hf O O O O O Hf Hf O Hf Hf O O Hf Hf O O Hf Hf Hf O O Hf O Hf O O O O O O Hf Hf O O O Hf O Hf O O O O O O O O O O O O Hf O O O Hf Hf In O O O O O O In O U O O U O O O O O O O In U U O In O", "tags": "11100011000100101010111111001111011110100100110001010000101110011011010122222211221222221121222212211121121121211122221212121121112111112112112111111111111111111111111111", "positions_angstrom": [[6.758, 2.683, 10.521], [3.242, 6.028, 9.836], [0.299, 5.15, 11.946], [10.055, 2.446, 9.12], [4.059, 4.326, 6.17], [10.076, 6.903, 7.962], [2.384, 6.888, 10.874], [4.961, 7.075, 18.608], [9.13, 8.247, 6.083], [6.52, 6.773, 7.925], [8.006, 0.011, 6.015], [5.025, 7.773, 11.59], [5.602, 4.932, 6.104], [1.937, 6.441, 5.862], [1.313, 7.614, 9.902], [5.473, 0.71, 6.753], [7.02, 5.775, 12.146], [7.048, 4.171, 8.157], [7.973, 7.107, 12.337], [9.766, 10.467, 7.868], [8.71, 0.239, 10.182], [5.621, 8.038, 10.111], [4.341, 1.562, 10.361], [2.994, 1.846, 9.541], [5.081, 4.375, 9.778], [9.906, 6.138, 11.002], [3.003, 5.303, 5.324], [2.064, 6.485, 7.488], [9.307, 10.397, 11.635], [7.199, 4.637, 13.293], [2.662, 3.429, 9.682], [5.488, 6.317, 12.16], [3.913, 1.186, 6.597], [9.042, 7.498, 11.119], [6.646, 4.083, 9.725], [5.566, 8.82, 12.703], [10.226, 4.988, 13.418], [9.46, 9.825, 6.378], [7.366, 5.189, 10.668], [7.665, 1.368, 8.21], [1.809, 9.397, 6.12], [8.19, 7.793, 9.78], [6.841, 5.403, 7.102], [6.835, 9.361, 8.129], [9.878, 8.834, 11.538], [0.37, 2.222, 10.62], [6.793, 7.977, 8.984], [0.389, 10.054, 5.594], [3.007, 0.001, 5.887], [5.46, -0.148, 13.18], [3.948, 2.685, 5.878], [3.618, 4.623, 9.225], [1.074, 7.456, 8.323], [0.328, 6.162, 5.557], [9.141, 1.09, 8.884], [9.542, 6.713, 6.435], [9.792, 0.338, 18.605], [3.537, 4.511, 7.651], [2.008, 1.178, 15.136], [4.897, 3.128, 12.517], [0.466, 3.696, 11.242], [3.166, 1.264, 8.042], [1.465, 8.93, 7.682], [10.247, 1.243, 11.797], [3.417, 7.912, 11.57], [2.218, 7.992, 5.358], [8.24, 10.322, 12.804], [5.467, 2.137, 11.38], [8.254, 5.712, 6.322], [1.657, 1.289, 10.242], [6.946, 0.243, 7.259], [3.003, -0.06, 14.729], [9.569, 8.182, 23.878], [2.565, 1.684, 22.31], [7.814, 4.088, 24.305], [7.818, 0.274, 22.79], [9.563, 1.687, 22.307], [4.316, 0.274, 22.793], [3.014, 1.736, 17.04], [7.887, 0.88, 20.621], [2.565, 6.932, 22.293], [0.817, 9.326, 24.31], [7.876, 5.792, 20.585], [7.82, 9.331, 24.311], [9.567, 4.405, 22.49], [6.068, 8.183, 23.882], [6.066, 9.659, 22.501], [0.818, 5.52, 22.773], [2.814, 2.986, 18.755], [6.119, 3.479, 19.851], [4.314, 9.33, 24.316], [7.047, 2.666, 15.582], [9.572, 6.933, 22.29], [2.567, 2.938, 23.891], [6.066, 2.941, 23.886], [7.815, 1.645, 24.262], [2.517, 1.639, 20.234], [9.565, 2.939, 23.889], [9.568, 9.659, 22.495], [2.52, 0.308, 18.671], [0.886, 9.502, 18.93], [2.072, 8.002, 16.162], [4.318, 1.643, 24.266], [3.783, 8.657, 20.346], [6.063, 1.532, 19.957], [0.817, 0.273, 22.789], [6.018, 5.468, 19.833], [0.753, 5.549, 20.595], [0.817, 6.884, 24.249], [9.574, 6.954, 20.129], [0.817, 4.082, 24.307], [9.294, 6.699, 16.692], [8.429, 8.684, 20.183], [4.173, 5.613, 20.654], [6.067, 4.406, 22.485], [7.82, 6.89, 24.244], [6.062, 1.685, 22.306], [2.569, 4.403, 22.493], [2.766, 7.038, 20.089], [7.818, 5.523, 22.771], [2.292, 9.034, 14.5], [4.318, 4.087, 24.307], [9.392, 3.205, 18.888], [2.566, 8.181, 23.881], [7.184, 1.533, 18.082], [4.326, 9.477, 18.629], [0.812, 1.64, 24.263], [8.126, -0.284, 16.546], [6.36, 5.064, 17.871], [9.873, 8.256, 18.113], [6.069, 6.936, 22.292], [0.84, 0.396, 20.617], [0.849, 2.925, 20.408], [4.286, 0.836, 20.67], [4.784, 1.08, 18.122], [6.163, 9.862, 19.51], [4.32, 6.889, 24.244], [6.242, -0.099, 14.617], [6.005, 0.966, 16.394], [2.567, 9.657, 22.497], [0.87, 8.045, 20.292], [0.934, 2.312, 17.152], [4.317, 5.522, 22.772], [9.655, 1.651, 20.161], [8.817, 3.942, 14.38], [1.06, 9.791, 16.825], [0.579, 6.812, 15.915], [9.865, 5.728, 18.485], [4.502, 2.439, 15.883], [7.848, 7.429, 15.423], [3.825, -0.111, 16.184], [8.056, 9.171, 14.412], [2.188, 5.565, 18.439], [0.852, 4.268, 18.828], [5.878, 9.152, 17.156], [10.05, -0.609, 14.771], [7.896, 9.449, 18.452], [6.052, 0.817, 12.081], [8.855, 4.775, 16.283], [5.627, 5.469, 15.386], [3.921, 7.256, 16.082], [1.733, 5.93, 11.992], [9.668, 2.143, 14.89], [7.616, 7.312, 17.987], [5.51, 3.633, 14.372], [-0.062, 0.795, 15.994], [5.8, 6.875, 16.712], [2.495, 8.248, 18.198], [7.702, 3.513, 17.523], [3.943, 0.328, 13.494]]}, "run_times": ["melt and quench of 2 cells with the learned potential PET-MAD, 64 runs (170 atoms): 2,720 to 5,560 s each on 4 vCPUs (AMD EPYC, Intel Xeon).", "r²SCAN relaxation, 128 runs (170 atoms): 458 to 3,159 s each on 16 vCPUs (AMD EPYC, Intel Xeon).", "HSE06 single point, 4 runs (170 atoms): 828 to 1,350 s each on 16 vCPUs (AMD EPYC, Intel Xeon)."]}